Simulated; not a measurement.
{"formula": "Cs2PtF6", "space_group": "P-3m1", "property": "electronic permittivity and Born charges", "method": {"name": "HSE06 perturbation theory, with the ions held, on the structure from r²SCAN", "program": "dft", "known_error": "In our tests of HSE06 on 19 crystals without moments, the electronic permittivity was typically 2% from the measured one, and at worst 35% too low."}, "notes": ["The indices and the reflectance, at normal incidence, hold well below the gap and above the vibrations, and the polarisability is by Clausius and Mossotti's relation. A single permittivity is a mean over directions, and the single index and the reflectance follow from the mean electronic permittivity. The principal indices are listed lowest first, and the birefringence is their spread.", "Tensors have x along a and y in the plane of a and b, and a Born tensor is that of the atom at its site's listed position, with a row for each direction of the field.", "The structure's stability wasn't tested in HSE06.", "The values leave out spin–orbit coupling.", "The remaining notes are on the crystal's structure and ground state.", "In our tests on compounds of Rh, Ir, Pd, Pt or Au with oxygen or a halogen, the gap in r²SCAN was typically 30 to 50% narrower than HSE06's, which may itself be too wide.", "With spin–orbit coupling a gap in r²SCAN is usually too narrow, so it needn't be nearer the real one than the gap without."], "values": {"electronic_permittivity": 2.4, "refractive_index": 1.55, "principal_refractive_indices": [1.524, 1.559, 1.559], "birefringence": 0.035, "reflectance_below_the_gap": 0.046, "electronic_polarisability_Å3_per_formula_unit": 12.8, "electronic_permittivity_tensor": [[2.43, 0, 0], [0, 2.43, 0], [0, 0, 2.32]], "born_charges_e": [{"site": "Cs", "mean": 1.4, "tensor": [[1.44, 0, 0], [0, 1.44, 0], [0, 0, 1.31]]}, {"site": "Pt", "mean": 2.95, "tensor": [[3.11, 0, 0], [0, 3.11, 0], [0, 0, 2.65]]}, {"site": "F", "mean": -0.96, "tensor": [[-1.17, 0.3, 0.47], [0.3, -0.82, -0.27], [0.46, -0.27, -0.88]]}]}, "measured": ["The measured refractive index is 1.542, for light polarised along c, on a powder (Swanson et al., NBS Circular 539, 1956).", "The measured refractive index is 1.568, for light polarised in the basal plane, on a powder (Swanson et al., NBS Circular 539, 1956).", "An index that is measured with visible or near-infrared light lies above its long-wavelength limit, and the more so the nearer the light is to the gap.", "Measured: refractive index 1.542 (single crystal, least principal value)."], "structure": {"cell": {"a": 6.231, "c": 5.009}, "sites": [["Cs", "2d", "1/3", "2/3", 0.2944], ["Pt", "1a", 0, 0, 0], ["F", "6i", 0.1512, 0.8488, 0.7865]], "relaxed_in": "r²SCAN", "starting_structure": "a calculated one from the Materials Project"}, "ground_state": {"method": "r²SCAN", "program": "dft", "energy_above_hull_meV_per_atom": 0, "magnetic_order": "none"}, "run_times": {"this_property": ["HSE06 single point (9 atoms, 18 k-points): 7 s on 16 vCPUs (AMD EPYC).", "HSE06 DFPT permittivity and Born charges with their ground state (9 atoms, 18 k-points, further k-points of its own for the field's response): 24 s on 16 vCPUs (AMD EPYC).", "Together these used 8.3 vCPU-minutes."]}}